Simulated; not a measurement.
{"step": "Al(N(CH3)2)F2* → Al(N(CH3)2)F* + F*", "face": "CoAl(110)", "about": "Part of a network of reactions for the thermal atomic layer deposition of CoAl on itself. The slab was cut from the crystal at rev-vdW-DF2's lattice (a = 2.839 Å), and is 6.2 Å thick, with its lowest 50% of atoms held and Al and Co outermost. It's the face that NiAl and RhAl have lowest in rev-vdW-DF2, and its surface energy is 5% above that of CoAl's own lowest, (210), at the middle of the film's range of chemical potentials. In rev-vdW-DF2's tests of this slab with Cl, CO and an adatom, a finer k-mesh than the energies' moved an energy of adsorption by up to 0.02 eV (0.8%), a wider cell (where the site was the same) by 0.006 eV (0.3%), and more held layers by 0.04 eV (1.9%), where the percentages are of those energies' mean size. The clean slab has no moment in rev-vdW-DF2, but r²SCAN+rVV10 has a magnetic state that is 41 meV an atom lower, which isn't used.", "method": "Plane-wave PAW DFT in our DFT code. rev-vdW-DF2 made the structures and vibrations, from starts that learned potentials proposed, and r²SCAN+rVV10, optB88-vdW and RPBE are single points on those structures. optB88-vdW is close kin to rev-vdW-DF2, so their agreement shows little, and RPBE has no dispersion, so it binds large fragments too weakly. A star marks what is adsorbed. Each fragment is alone in its cell on a clean face, where a film that grows is crowded and rough. Energies are electronic, with no zero-point energy unless they say so. The slab is Al32Co32, with its lowest 32 atoms held, in a cell of 0.91 nm² by 22.5 Å, with a dipole correction. Its k-mesh is 2×2 shifted for structures and 3×3 shifted for energies, which are extrapolated from a Gaussian smearing of 0.2 eV. Each energy had a search for lower electronic states. rev-vdW-DF2's also tested for a magnet, and the other methods have spin only where it found one. Wavenumbers are with the slab held still, so by the reduced mass the stretch of a bond to one of its atoms is too low, by up to about half where that atom is much the lighter. Reactants and products are each at their lowest found, and apart, from runs that aren't among those timed here. Free molecules and solids were relaxed in rev-vdW-DF2 too, in cells and meshes of their own, and each method has one cutoff for them and the slab. Atoms count as bonded within 1.22 times the sum of their covalent radii plus 0.1 Å, and hollows of different stacking aren't told apart.", "search": "The learned potential PET-MAD began 18 scans and 40 guesses with the bonds half made, and refined the lowest, which it also tried at 24 other places. Another learned potential climbed from 32 copies of the lowest tops. DFT tried 3 of the lowest paths, and a lower one may exist. Moves between sites and conformers are taken to be faster than the step. One calculator jumped between all these structures, which is the likely cause of any warning on its trajectory's energy.", "known_errors": ["Against 15 barriers of small molecules on Ru, Rh, Ir and NiAl, derived from measurements (three are those of functionals that match molecular beams, one of them RPBE), the mean absolute error was 0.41 eV (46% of the mean size) in rev-vdW-DF2, 0.50 (55%) in r²SCAN+rVV10, 0.35 (39%) in optB88-vdW and 0.16 (18%) in RPBE. On average rev-vdW-DF2 put the 7 from the gas 0.56 eV (77%) too low, the 5 splittings on the surface 0.29 eV (31%) too low and the 3 recombinations 0.28 eV (22%) too high. In rev-vdW-DF2, 29 differences between them of over 0.2 eV (0.87 on average) were 58% off, and 86% had the right sign. So rev-vdW-DF2 missed our pass mark (0.2 eV and 25%, with differences under 50% off and 85% right in sign). RPBE met it. Trends between faces are barely tested. No measured case had a halogen, a precursor or a large ligand, or was on Mo or a silicide.", "In all 26 whole reactions that were checked against tabulated enthalpies (of metal halides, carbonyls and RuO₄), all four methods put the way from the gaseous precursor to the film too far uphill, by a mean 1.6 to 1.9 eV a molecule (47% to 57% of the mean size). Their spread doesn't show this error, and how it's shared among the steps is unknown.", "A random 162 steps were searched again on PET-MAD alone, about three times as hard and from another seed. In rev-vdW-DF2 its top was over 0.1 eV lower (about 14% of a typical barrier) in 24, and that much higher in 11. Only 10 of the lower ones were converged saddles that lead to the products, and those were at most 0.5 eV lower.", "As a test of the program alone, VASP made r²SCAN+rVV10 single points on the same structures for 1099 steps of smaller fragments without spin. Its barriers differed from our DFT code's by a mean 0.004 eV (0.6% of their mean size), and by at most 0.03."], "outcome": "In DFT a rough band between a minimum of the reactants and one of the products showed no saddle above both, so the top is the highest minimum on it.", "top_above_the_reactants_eV": {"rev-vdW-DF2": 0.66, "r²SCAN+rVV10": 0.46, "optB88-vdW": 0.74, "RPBE": 0.74, "range": "0.28 eV, 43% of their mean size (0.28 eV without RPBE)"}, "top_above_the_free_molecule_eV": {"rev-vdW-DF2": -1.57, "r²SCAN+rVV10": -1.96, "optB88-vdW": -1.57, "RPBE": -0.37, "range": "1.59 eV, 116% of their mean size (0.39 eV without RPBE)", "signs": "agree"}, "reaction_energy_eV": {"rev-vdW-DF2": 0.64, "r²SCAN+rVV10": 0.6, "optB88-vdW": 0.68, "RPBE": 0.63, "range": "0.08 eV, 13% of their mean size (0.08 eV without RPBE)", "signs": "agree"}, "rates": {"about": "By transition-state theory, at kT/h over the highest in free energy of the top and the two sides, with no tunnelling, diffusion or count of equivalent paths. Where two fragments meet, a constant is per site, and is to be multiplied by both coverages. The adsorbate's atoms vibrate harmonically on a rigid slab, with imaginary modes and those under 50 cm⁻¹ raised to that, which understates the entropy of what is loosely bound.", "°C": [200, 300, 400], "forward": {"rev-vdW-DF2_zero_point_change_to_the_top_eV": -0.02, "rev-vdW-DF2_prefactor_over_the_top_at_300_°C_per_s": "6.4e+13", "log10_rate_constant_per_s": {"rev-vdW-DF2": [6.8, 8.2, 9.1], "r²SCAN+rVV10": [7.7, 8.9, 9.7], "optB88-vdW": [6.0, 7.4, 8.5], "RPBE": [6.0, 7.4, 8.5], "range": [1.7, 1.5, 1.2], "range_without_RPBE": [1.7, 1.5, 1.2]}}, "backward": {"rev-vdW-DF2_zero_point_change_to_the_top_eV": 0.01, "rev-vdW-DF2_prefactor_over_the_top_at_300_°C_per_s": "8.6e+12", "log10_rate_constant_per_s": {"rev-vdW-DF2": [12.5, 12.6, 12.7], "r²SCAN+rVV10": [13.0, 13.1, 13.1], "optB88-vdW": [12.1, 12.3, 12.5], "RPBE": [11.5, 11.8, 12.1], "range": [1.5, 1.3, 1.0], "range_without_RPBE": [0.9, 0.8, 0.6]}}, "from_the_gas": {"about": "Of an ideal gas that is trapped at every collision, and then either leaves or takes this step, on 15 sites a nm².", "collisions_per_site_and_s_at_10_Pa": [7700.0, 7000.0, 6500.0], "log10_chance_per_collision": {"rev-vdW-DF2": [0.0, 0.0, 0.0], "r²SCAN+rVV10": [0.0, 0.0, 0.0], "optB88-vdW": [0.0, 0.0, 0.0], "RPBE": [-1.3, -1.7, -2.0], "range": [1.3, 1.7, 2.0], "range_without_RPBE": [0.0, 0.0, 0.0]}}}, "in_rev-vdW-DF2": {"apart": {"Al(N(CH3)2)F2*": "Al to 2 Al and 1 Co; N to 1 Al; F to 1 Al", "Al(N(CH3)2)F*": "Al to 2 Al and 2 Co; N to 1 Al", "F*": "F to 1 Al and 1 Co"}, "along_the_path": {"before": {"eV_against_the_top_on_the_structures_mesh": -0.64, "parting_Al1–F11_Å": 1.81, "bonded": "Al to 2 Al and 2 Co; N to 1 Co; F to 1 Al"}, "top": {"eV_against_the_top_on_the_structures_mesh": 0.0, "parting_Al1–F11_Å": 2.86, "bonded": "Al to 2 Al and 2 Co; N to 1 Co; F to 1 Al and 1 Co"}, "after": {"eV_against_the_top_on_the_structures_mesh": 0.0, "parting_Al1–F11_Å": 2.86, "bonded": "Al to 2 Al and 2 Co; N to 1 Co; F to 1 Al and 1 Co"}}, "at_the_top": {"bonds_to_the_slab_Å": {"Al1–Co(s)": [2.27, 2.8], "Al1–Al(s)": [2.88, 2.98], "N6–Co(s)": [2.11], "F11–Al(s)": [1.82], "F11–Co(s)": [2.21]}, "own_bonds_Å": {"Al1–N6": 1.92, "C2–N6": 1.48, "N6–C7": 1.48, "Al1–F12": 1.67}, "bader_charge_e": -0.26, "bader_charges_e": {"Al1": 2.14, "C2": 0.29, "N6": -1.27, "C7": 0.28, "F11": -0.87, "F12": -0.88}, "work_function_eV": {"clean": 5.0, "with_it": 4.94}, "d_band_centre_of_the_bonded_atoms_when_clean_eV": -0.72, "largest_move_of_a_slab_atom_Å": 0.27, "wavenumbers_cm-1": "26 73 78 81 119 134 148 184 213 222 255 283 297 367 411 473 548 790 895 1001 1063 1095 1126 1199 1382 1410 1419 1435 1439 1451 2890 2895 2946 2950 2975 3014", "structure_Å": "Al1 0.00 0.00 1.94; C2 2.37 1.38 2.88; H3 2.19 1.18 3.95; H4 2.99 2.30 2.81; H5 2.95 0.55 2.47; N6 1.09 1.56 2.17; C7 0.36 2.64 2.89; H8 0.91 3.60 2.82; H9 0.26 2.38 3.95; H10 -0.64 2.80 2.47; F11 2.37 -1.52 1.45; F12 -0.47 -0.55 3.45; Al(s) -1.33 1.73 -0.09; Al(s) 1.99 -0.59 -0.06; Co(s) 1.17 1.73 0.07; Co(s) -0.47 -0.59 -0.20; Co(s) 2.89 -2.92 -0.18"}}, "notes": ["Another path has a saddle in rev-vdW-DF2, at +0.09 eV from this top.", "No barrier was sought between the gas and its adsorbed state.", "In r²SCAN+rVV10 the top lies below the reactants or the products, so the barrier is only the rise to the higher of those."], "run_times": ["a search for a fragment's poses with the learned potential PET-MAD (76 atoms): 451 s on 16 vCPUs (AMD EPYC).", "a search for a step's saddles with the learned potential PET-MAD (76 atoms): 485 s on 16 vCPUs (AMD EPYC).", "rev-vdW-DF2 search for a saddle and its ends in our DFT code, with the learned potential PET-MAD choosing the steps, 2 runs (76 atoms): 191 to 706 s each on 16 vCPUs (AMD EPYC).", "rev-vdW-DF2 relaxation of a slab in our DFT code (64 atoms): 17 s on 16 vCPUs (AMD EPYC).", "rev-vdW-DF2 single point on a slab in our DFT code, with a search for lower electronic states, 3 runs (64 to 76 atoms): 11 to 375 s each on 16 vCPUs (AMD EPYC).", "r²SCAN+rVV10 single point on a slab in our DFT code, with a search for lower electronic states, 2 runs (64 to 76 atoms): 62 to 89 s each on 16 vCPUs (AMD EPYC).", "optB88-vdW single point on a slab in our DFT code, with a search for lower electronic states, 2 runs (64 to 76 atoms): 23 to 40 s each on 16 vCPUs (AMD EPYC).", "RPBE single point on a slab in our DFT code, with a search for lower electronic states, 2 runs (64 to 76 atoms): 15 to 27 s each on 16 vCPUs (AMD EPYC).", "searches for saddles and their ends with a learned potential, and not DFT (76 atoms): 20 s on one shared H100.", "rev-vdW-DF2 force constants of an adsorbate by finite differences in our DFT code, 2 runs (76 atoms): 336 to 356 s each on 16 vCPUs (AMD EPYC)."]}